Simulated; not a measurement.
{"formula": "LaYIn", "space_group": "I4mm", "property": "optical response and colour of a metal", "method": {"name": "r²SCAN", "program": "dft", "known_error": "In our tests on 21 metals, its reflectance near 633 nm missed the measured one by 4 percentage points in the median, but by 19 to 28 in copper, TiN and AuAl₂, and in an earlier test by 38 in VN."}, "notes": ["The spectrum is that of independent particles, without local fields or spin–orbit coupling. The free electrons' damping isn't calculated, but taken as 0.1 eV. The transitions between bands are smeared by 0.1 eV, and their lifetimes, which would smooth peaks and dips, are left out.", "A reflectance is a flat surface's at normal incidence, and the colour is that of its mirror reflection in daylight. They and ε are means over polarisations. The film is free-standing and has that mean ε, and the sunlight is AM1.5G. The sphere is far smaller than the wavelength, and a value for a range is a mean over photon energy.", "These are the figures of the magnetic order that is given, and can change much with that order. The plasma energy and colour can be far off if the moments are false. r²SCAN misplaces the f levels of La, so the transitions from or to them are unreliable.", "The lowest plasmon is taken as the first energy at which ε₁ rises through zero with an ε₂ under 2, or under 5 if that zero is sharp. The strongest peak of energy loss can lie far higher. Over 8 eV ε₁ often grazes zero, so the plasmon can be many eV wide, and another zero could have counted. Its energy hasn't been tested against measurement."], "caution": "The crystal's structure or ground state is in some doubt; see the notes after the results.", "structure": {"cell": {"a": 3.896, "c": 12.533}, "sites": [["La", "2a", 0, 0, 0], ["Y", "2a", 0, 0, 0.3013], ["In", "2a", 0, 0, 0.6679]], "relaxed_in": "r²SCAN", "starting_structure": "a calculated one from the Alexandria database"}, "values": {"unscreened_plasma_energy_of_free_electrons_eV": 2.7, "least_unscreened_plasma_energy_over_polarisations_eV": 1.16, "polarisation_of_plasmon_and_onset": "across c", "lowest_plasmon_eV": 11.74, "interband_onset_eV": null, "reflectance_percent": {"450 nm": 57, "550 nm": 56, "633 nm": 55, "650 nm": 55}, "permittivity_at_633_nm": {"ε1": -0.73, "ε2": 21}, "interband_ε2": {"0.5 eV": 34, "0.75 eV": 40, "1 eV": 34, "1.25 eV": 32, "1.5 eV": 25, "2 eV": 21, "3 eV": 11, "5 eV": 5.6}, "plasmonic_quality_−ε1/ε2_at_633_nm": 0.03, "colour_CIELAB": {"L*": 79, "a*": 0, "b*": 0, "C*": 0}, "sunlight_absorbed_by_an_opaque_piece_percent": 43, "daylight_through_a_10_nm_film_percent": 23, "width_of_hyperbolic_range_eV": 0.0, "absorption_of_a_small_sphere_in_water_um2_per_um3": {"400 to 700 nm": 17, "700 to 1350 nm": 5.0}, "mean_interband_ε2_from_800_to_2500_nm": 34}, "ground_state": {"method": "r²SCAN", "program": "dft", "energy_above_hull_meV_per_atom": 86, "magnetic_order": "antiferromagnetic"}, "notes_on_the_results": {"notes": ["The free electrons' plasma energy is 2.70 eV (3.2 across c and 1.2 along c). The plasmon is given for light polarised across c, where the crystal conducts best. That polarisation's ε₁ first rises through zero at 0.48 eV, but with an ε₂ of 36 that is too damped to count as a plasmon. The lowest zero that is sharp, or has little loss, is the plasmon at 11.74 eV.", "Up to 8 eV, the mean ε₂ of the transitions between bands has a local peak of 41 at 0.7 eV. For light polarised across c, the ε₂ of the transitions between bands is already over 1 at 0.3 eV, the lowest energy that is looked at, so no onset is given. A clear window, in which it stays under 1 just above the plasmon, is looked for only where the plasmon lies under 5 eV.", "At 633 nm, by axis, ε is −1.4 + 21i across c and 0.63 + 22i along c.", "The absorption of a small sphere of it in water has no strong, clear peak between 0.5 and 5 eV, but rises to 90 μm² per μm³ by 5 eV. The sphere's plasmon needs ε₁ near −3.5 and a small ε₂.", "From 1.58 eV to 2.13 eV, ε₁ is negative for one polarisation and positive for another, and that is the widest of several such stretches. But to count as hyperbolic it has to be larger in size than ε₂ in both, and no such range is 0.05 eV wide. Within that stretch it comes nearest at 1.91 eV, where ε is −1.1 + 21i across c and 1.2 + 22i along c.", "The remaining notes are on the crystal's structure and ground state.", "The crystal's relaxation moved far from the starting structure.", "Only some starts reach its moments, and DFT often gives such a metal moments that the real one lacks, so this one's may not be real."]}, "run_times": {"this_property": ["r²SCAN single point with independent-particle optics (6 atoms, 486 k-points, 122 bands, k·p interpolation between the k-points, spin-polarised): 5.2 min on 4 vCPUs (Intel Xeon)."]}}